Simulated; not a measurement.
{"formula": "AgInAl4Se8", "space_group": "C2", "property": "surface energy and band edges", "of": {"face": "(1 0 0)", "termination": "Se, with AlSe at 0.26 Å and AgInAl2Se4 at 2.21 Å beneath it as cut"}, "method": {"name": "r²SCAN+rVV10 on a slab, with HSE06 for the band edges that are marked so", "program": "dft", "known_error": "In our tests on ten faces, ionisation energies were on average 0.4 eV off in HSE06 and 0.8 in r²SCAN, and up to 1.1 and 1.7 too low (MgO), and seven faces' affinities 0.3 and 0.4 eV off on average, and up to 0.9 and 1.2; the surface energy is untested."}, "notes": ["The cut isn't flat, but goes round some atoms.", "The cut breaks 4.6 Al–Se (2.45 Å) and 2.3 Ag–Se (2.62 Å) bonds per nm², for the two new faces together.", "The slab is bare and stoichiometric. A learned potential (PET-OMat) chose its cut and starting positions, from which r²SCAN+rVV10 relaxed it, with its middle held. A reconstruction may have been missed.", "The remaining notes are on the crystal's structure and ground state.", "r²SCAN+rVV10 puts Cu's and Ag's filled d levels too high, so such a compound's gap is typically 0.6 to 1.1 eV too narrow, and can close."], "caution": "Some of these results are doubtful; see the notes after them.", "structure": {"cell": {"a": 8.102, "b": 10.757, "c": 8.107, "beta": 90.42}, "sites": [["Ag", "2a", 0, 0, 0], ["In", "2b", 0, 0.5121, 0.5], ["Al", "2a", 0, 0.5201, 0], ["Al", "2b", 0, 0.9911, 0.5], ["Al", "4c", 0.2419, 0.7567, 0.243], ["Se", "4c", -0.0013, 0.3735, 0.7663], ["Se", "4c", 0.0105, 0.863, 0.734], ["Se", "4c", 0.227, 0.1411, 0.4978], ["Se", "4c", 0.2393, 0.6441, 0.9938]], "relaxed_in": "r²SCAN+rVV10", "starting_structure": "a calculated one from the Materials Project", "slab": {"atoms": 70, "thickness_A": 20.3, "surface_cell": {"a": 8.11, "b": 10.76, "gamma": 90.0}}}, "values": {"surface_energy_J_per_m2": 0.58, "ionisation_energy_eV": 6.1, "electron_affinity_eV": 4.88, "ionisation_energy_hse06_eV": 6.46, "electron_affinity_hse06_eV": 4.7, "gap_at_face_eV": 1.22, "tensile_surface_stress_averaged_over_directions_N_per_m": 0.5, "outer_atoms_move_out_from_slab_middle_A": {"Se": -0.01}}, "ground_state": {"method": "r²SCAN+rVV10", "program": "dft", "energy_above_hull_meV_per_atom": 1, "magnetic_order": "none"}, "notes_on_the_results": {"notes": ["Relaxing moves Se atoms by up to 1.4 Å, so the values are of a face that has rearranged, and may no longer end as it was cut."]}, "run_times": {"this_property": ["The learned potential PET-OMat, first guess at the structure, which DFT may not use (14 atoms): 6 s on 4 vCPUs (AMD EPYC).", "The learned potential PET-OMat, screening and relaxations of candidate slabs, 4 runs (at most 128 atoms): from 39 s (1 face) to 6.2 min (17 faces) on 16 vCPUs, summing to 9.7 min.", "r²SCAN+rVV10 relaxation in a fixed cell, 4 runs (cell with vacuum): from 47 s (70 atoms, 4 k-points, 9 steps) to 81 s (42 atoms, 9 k-points, 7 steps) on 16 vCPUs, summing to 4.0 min.", "r²SCAN+rVV10 single point, 16 runs: from 18 s (42 atoms, 4 k-points, cell with vacuum) to 8.9 min (84 atoms, 35 k-points, cell with vacuum) on 16 vCPUs, summing to 36 min.", "r²SCAN+rVV10 single point, 5 runs: from 31 s (14 atoms, 3×3×3 k-mesh) to 54 s (14 atoms, 36 k-points) on 4 vCPUs (Intel Xeon), summing to 3.7 min.", "r²SCAN+rVV10 single point with band energies, 2 runs (cell with vacuum): 32 s (42 atoms, 9 k-points, bands at 20 k-points) and 4.3 min (70 atoms, 6 k-points, bands at 14 k-points) on 16 vCPUs.", "r²SCAN+rVV10 single point with band energies, 2 runs (14 atoms, bands at 1 k-point): 29 s (3×3×3 k-mesh) and 44 s (48 k-points) on 4 vCPUs (Intel Xeon).", "HSE06 single point with band energies (14 atoms, 48 k-points, bands at 1 k-point): 72 s on 16 vCPUs (Intel Xeon).", "HSE06 single point, 2 runs (4 k-points, cell with vacuum): 37 s (28 atoms) and 2.9 min (42 atoms) on 16 vCPUs (Intel Xeon).", "Together these used 16 vCPU-hours.", "These runs were for 5 cuts of its faces together."]}}